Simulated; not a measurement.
{"formula": "Nb3Ge", "space_group": "Pm-3n", "property": "sound speeds, the Debye temperature, and rough estimates of the thermal conductivity", "method": {"name": "Christoffel's equation for sound, starting from the crystal as relaxed in r²SCAN", "program": "dft", "in_general": "The elastic constants, from strained cells in the ground state's own method, give the speeds and the Debye temperature. Cahill's model gives the conductivity of a glass, and Slack's formula a rough one for the crystal, with no scattering calculated and the anharmonicity guessed from Poisson's ratio. In our test on 51 measured crystals, with r²SCAN's elastic constants, Slack's was typically off by a factor of 2.6, either way. The ground state's own program gives the stresses. Our own scripts fit the elastic constants to them, and apply the published formulas."}, "values": {"longitudinal_sound_speed_of_a_polycrystal_in_km/s": null, "shear_sound_speed_of_a_polycrystal_in_km/s": null, "Debye_mean_of_the_sound_speeds_in_km/s": null, "highest_sound_speed_in_any_direction_in_km/s": null, "lowest_sound_speed_in_any_direction_in_km/s": null, "acoustic_impedance_of_a_polycrystal_in_MRayl": null, "Debye_temperature_from_the_elastic_constants_in_K": null, "least_lattice_thermal_conductivity_at_300_K_by_Cahill's_model_in_W/(m_K)": null, "lattice_thermal_conductivity_at_300_K_by_Slack's_formula_in_W/(m_K)": null}, "structure": {"cell": {"a": 5.147}, "sites": [["Nb", "6c", 0.25, 0, 0.5], ["Ge", "2a", 0, 0, 0]], "relaxed_in": "r²SCAN", "starting_structure": "a calculated one from the Materials Project"}, "notes_on_the_results": {"notes": ["Sound, from the elastic constants by the DFT code's r²SCAN: not settled. A strained cell lies 0.7 meV per atom lower than it would if its stress were linear in the strain, so the stresses give no reliable elastic constants. That can happen where a strain lets an open shell's orbitals or spins settle into another state, or where the crystal is near an instability."]}, "run_times": {"this_calculation": ["r²SCAN relaxation in a fixed cell for the elastic constants, 4 runs (8 atoms, 13×13×13 k-mesh, spin-polarised): from 15 s (1 step) to 4.8 min (8 steps) on 16 vCPUs (AMD EPYC), summing to 11 min."]}}